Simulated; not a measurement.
{"material": "amorphous Sb₃₀Ge₇Se₅₆S₇", "family": "selector and phase-change alloys", "design": {"base": "Se", "second": "Sb", "second_percent": 30, "third": "Ge", "third_percent": 7, "fourth": "S", "fourth_percent": 7}, "nominal_atomic_percent": {"Ge": 7.0, "S": 7.0, "Sb": 30.0, "Se": 56.0}, "method": "One cell of this glass, which learned potentials quenched from the melt and DFT then relaxed. One cell's values scatter about the glass's. The melts were cooled under a load, which was chosen to bring six trial glasses near their measured densities. So fast a quench leaves more disorder than a real glass has, and the composition may really crystallise or unmix. VASP then calculated the cells in r²SCAN+rVV10 at one k-point, without spin. A learned potential proposes how the ions follow a strain or a field, and directions in which it slides are pinned. That can leave one cell's modulus a fifth too high. The moduli are Voigt's averages, an upper bound. Neighbours are counted within 0.4 Å of the sum of their covalent radii but not across four-membered rings, and their means are over the atoms. The mean bond length averages each kind of bond's median. The formation energy is from the elements' crystals and molecules, with no correction. The electrons' responses are plain r²SCAN's. The spectrum is of independent electrons on a finer mesh, with the empty bands raised by HSE06's shift. Tauc's line is fitted where α is 100,000 to 400,000 per cm. The index is at 1550 nm, from that spectrum alone. The index leaves out the defects' absorption, below the Tauc gap or under 0.25 eV in r²SCAN. A nearly gapless cell's index can be a fifth from the others'.", "check_against_measurements": {"summary": "Against measurements on chalcogenide films and glasses, this method's mean error, and its root-mean-square error in a change, were: density 3% low and 4% (32 cases, and 1 with no value); Young's modulus 14% low and 20% (32 cases); index 7% high and 11% (18 cases); dielectric constant κ 4% high and 24% (8 cases, and 2 with no value); Tauc gap 22% low and 29% (27 cases). Over amorphous materials of all sorts, they were 1% high and 2% for 50 bond lengths, and 1% high and 13% for 53 coordination numbers. Between like materials the Tauc gap did no better than predicting no change. There were too few cases to judge dielectric constant κ. No formation energy or thermal conductivity was compared.", "properties": {"density": {"bar": "met", "least_change_taken_as_resolved": "10%"}, "Young's modulus": {"bar": "missed, with an error in a change of 20%, against a bar of 13% and 44% for predicting no change", "least_change_taken_as_resolved": "22%"}, "refractive index": {"bar": "missed, with an error in a change of 11%, against a bar of 3.5% and 22% for predicting no change", "least_change_taken_as_resolved": "13%"}, "mean bond length": {"bar": "missed, with an error in a change of 2.7% among films, against a bar of 2% and 22% for predicting no change", "least_change_taken_as_resolved": "4%"}, "mean coordination number": {"bar": "missed, with an error in a change of 13% (15% among films), against a bar of 10% and 69% for predicting no change", "least_change_taken_as_resolved": "17%"}}, "failed": {"Tauc gap, between like materials": "an error in a change of 29%, against a bar of 9% and 24% for predicting no change"}}, "atoms_in_the_cell": {"Ge": 7, "S": 7, "Sb": 30, "Se": 56}, "density_g_per_cm3": 4.94, "youngs_modulus_gpa": 22.08, "mean_coordination": 2.64, "mean_bond_length_angstrom": 2.579, "formation_energy_ev_per_atom": -0.184, "bulk_modulus_gpa": 16.622, "shear_modulus_gpa": 8.635, "failures": [], "structure_from_the_learned_potential": {"cubic_cell_side_angstrom": 14.361, "positions_angstrom": {"Ge": [[6.457, 10.477, 12.826], [0.916, 8.089, 12.554], [6.229, 1.689, 4.452], [12.919, 3.921, 7.561], [9.414, 0.185, 2.627], [9.161, 7.115, 1.515], [3.52, 9.826, 10.879]], "S": [[4.663, 4.088, 14.192], [5.363, 10.929, 0.402], [5.438, 14.116, 8.29], [7.999, 2.581, 13.667], [7.945, 10.705, 3.167], [9.335, 11.765, 6.276], [0.088, 5.137, 3.633]], "Sb": [[3.437, 13.173, 9.397], [13.928, 9.986, 7.852], [13.99, 13.78, 8.088], [2.137, 4.441, 4.752], [11.115, 9.461, 4.706], [1.986, 3.769, 9.966], [7.447, 10.218, 6.679], [11.843, 8.353, 13.137], [8.052, 7.268, 10.332], [8.964, 3.391, 11.485], [1.213, 10.035, 1.204], [11.69, 5.683, 10.484], [5.227, 1.772, 0.193], [1.392, 5.939, 1.265], [12.596, 0.691, 0.978], [4.251, 1.595, 7.216], [12.662, 2.373, 4.312], [10.046, 2.198, 7.256], [7.762, 6.319, 6.331], [9.241, 13.853, 11.411], [12.764, 13.65, 11.663], [1.448, 11.708, 4.454], [6.289, 12.46, 3.405], [6.288, 6.034, 2.935], [7.113, 4.839, 14.086], [10.231, 11.197, 8.5], [9.438, 11.446, 1.257], [0.801, 7.657, 4.669], [1.225, 1.859, 13.087], [4.264, 12.779, 13.629]], "Se": [[2.108, 13.72, 7.167], [6.665, 2.736, 2.467], [13.782, 11.008, 3.016], [4.118, 10.715, 8.781], [10.534, 13.716, 9.095], [6.475, 2.917, 6.456], [4.091, 1.115, 11.947], [9.668, 8.173, 6.548], [8.136, 13.771, 0.784], [2.891, 13.414, 1.733], [6.104, 12.497, 11.665], [5.336, 8.62, 11.811], [2.811, 1.375, 1.327], [1.859, 8.166, 10.365], [12.98, 11.949, 6.407], [2.446, 11.398, 12.344], [0.561, 1.661, 10.422], [0.219, 2.665, 6.447], [5.915, 7.543, 5.032], [11.38, 8.268, 10.568], [10.011, 5.999, 14.0], [7.972, 14.304, 4.622], [14.155, 7.923, 1.853], [4.409, 2.748, 10.309], [0.092, 13.608, 13.681], [12.737, 7.692, 5.733], [2.705, 7.856, 14.1], [13.488, 2.925, 14.275], [11.836, 2.526, 9.15], [13.929, 10.01, 12.871], [1.915, 6.195, 6.617], [6.329, 7.171, 8.37], [10.485, 2.248, 2.31], [11.007, 12.861, 2.979], [1.8, 4.483, 12.385], [9.489, 5.506, 8.999], [7.79, 10.761, 9.264], [8.58, 9.745, 13.23], [13.622, 5.854, 8.717], [13.637, 6.384, 12.885], [8.92, 5.611, 3.315], [3.232, 6.385, 3.074], [11.085, 4.408, 6.109], [3.104, 10.213, 3.089], [5.431, 11.736, 5.711], [10.788, 8.769, 2.113], [1.732, 9.817, 6.363], [7.909, 1.621, 10.063], [11.087, 11.86, 12.429], [10.97, 1.146, 12.49], [0.194, 11.809, 9.715], [14.179, 0.627, 3.102], [6.933, 7.924, 1.203], [4.119, 0.709, 4.71], [11.459, 0.564, 5.769], [6.796, 5.133, 11.462]]}}, "structure_relaxed_by_dft": {"cubic_cell_side_angstrom": 14.359, "positions_angstrom": {"Ge": [[6.471, 10.514, 12.811], [0.943, 7.966, 12.526], [6.189, 1.703, 4.462], [12.864, 4.023, 7.58], [9.372, 0.061, 2.653], [9.051, 7.306, 1.469], [3.579, 9.661, 10.824]], "S": [[4.588, 4.06, 14.26], [5.377, 11.0, 0.343], [5.434, 14.031, 8.207], [7.97, 2.79, 13.874], [8.058, 10.691, 3.097], [9.064, 11.86, 6.524], [14.305, 5.218, 3.806]], "Sb": [[3.493, 12.987, 9.338], [13.993, 9.724, 7.293], [13.946, 13.687, 8.023], [1.844, 4.244, 5.04], [10.147, 10.486, 4.518], [1.913, 3.826, 10.048], [7.346, 10.018, 7.278], [11.812, 8.318, 13.222], [8.038, 7.089, 10.469], [9.131, 3.07, 11.657], [1.437, 10.047, 0.997], [11.628, 5.677, 10.527], [5.322, 1.81, 0.333], [1.477, 5.991, 1.31], [12.747, 0.515, 0.991], [4.141, 1.467, 7.161], [12.506, 2.307, 4.262], [9.956, 2.364, 7.307], [7.731, 6.356, 6.428], [9.329, 13.677, 11.424], [13.059, 13.574, 11.54], [1.612, 11.959, 4.047], [6.215, 12.441, 3.538], [6.154, 6.119, 2.953], [6.945, 5.037, 13.843], [10.527, 11.112, 8.448], [9.62, 11.393, 0.987], [0.852, 7.521, 4.63], [1.283, 1.866, 13.11], [4.277, 12.814, 13.439]], "Se": [[2.092, 13.53, 7.161], [6.778, 2.768, 2.514], [13.995, 11.262, 2.558], [4.115, 10.511, 8.672], [10.776, 13.603, 9.175], [6.34, 2.945, 6.442], [3.825, 1.066, 11.982], [9.416, 8.414, 6.402], [8.148, 13.706, 0.772], [3.036, 13.511, 1.735], [6.124, 12.501, 11.558], [5.457, 8.586, 11.825], [2.763, 1.457, 1.307], [1.933, 7.969, 10.352], [13.062, 11.934, 6.242], [2.511, 11.262, 12.233], [0.38, 1.821, 10.572], [0.203, 2.673, 6.563], [5.811, 7.508, 5.123], [11.381, 8.266, 10.651], [9.84, 6.166, 13.895], [7.944, 14.31, 4.665], [14.309, 8.031, 1.939], [4.219, 2.539, 10.193], [0.412, 13.674, 13.609], [12.821, 8.177, 5.564], [2.797, 7.669, 14.028], [13.544, 2.817, 0.012], [11.805, 2.583, 9.162], [14.005, 9.918, 12.891], [1.918, 6.202, 6.701], [6.332, 7.298, 8.457], [10.57, 2.09, 2.243], [11.055, 12.826, 3.166], [1.927, 4.453, 12.494], [9.491, 5.511, 8.976], [8.316, 10.579, 9.687], [8.659, 9.893, 13.258], [13.569, 5.928, 8.762], [13.615, 6.327, 12.973], [8.762, 5.681, 3.202], [3.131, 6.576, 3.254], [11.06, 4.48, 6.077], [3.283, 10.3, 2.911], [5.351, 11.365, 5.59], [10.73, 8.848, 2.138], [1.873, 9.797, 5.855], [7.934, 1.381, 10.201], [11.406, 11.904, 12.624], [10.787, 1.133, 12.571], [0.052, 11.944, 9.887], [14.186, 0.597, 3.201], [6.769, 8.04, 1.266], [4.145, 0.56, 4.641], [11.309, 0.637, 5.857], [6.614, 5.001, 11.269]]}}, "run_times": ["melt and quench on a learned NEP in LAMMPS, and an anneal on PET-MAD-S 1.6, 6 runs (100 atoms): 1,065 to 1,137 s each on 4 vCPUs (AMD EPYC).", "r²SCAN+rVV10 relaxation in VASP, 6 runs (100 atoms): 424 to 2,841 s each on 16 vCPUs (AMD EPYC, Intel Xeon).", "r²SCAN response to a field in VASP, 4 runs (100 atoms): 1,812 to 4,562 s each on 16 vCPUs (AMD EPYC).", "r²SCAN+rVV10 force constants in VASP, 4 runs (100 atoms): 519 to 805 s each on 16 vCPUs (AMD EPYC, Intel Xeon).", "r²SCAN+rVV10 elastic constants in VASP, 6 runs (100 atoms): 1,020 to 2,201 s each on 16 vCPUs (AMD EPYC).", "HSE06 levels in VASP, 4 runs (100 atoms): 190 to 253 s each on 16 vCPUs (AMD EPYC).", "r²SCAN optical spectrum in VASP, 4 runs (100 atoms): 401 to 737 s each on 16 vCPUs (AMD EPYC, Intel Xeon)."]}